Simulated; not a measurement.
{"formula": "TiCoSn", "space_group": "Pnma", "property": "Bader charges", "method": {"name": "r²SCAN, with Bader's analysis of the density", "program": "our DFT code", "known_error": "In our tests on over 100 crystals, our DFT code's and VASP's mean charges of an element differed by 0.01 e in the median, and by about 0.3 e at most, in perchlorates, where our DFT code's match a calculation with all the electrons."}, "notes": ["A Bader charge is not an oxidation state: in a salt it's usually smaller, and in an alloy it also counts how the atoms share the space.", "Our own script averages the atoms' charges, and gives any maximum of the density on a bond between two like atoms of a non-metal or metalloid to those atoms.", "Electrons between the atoms, as in an electride, count as an atom's unless the density has a maximum there.", "The values leave out spin–orbit coupling.", "The remaining notes are on the crystal's structure and ground state.", "r²SCAN puts the magnetic metals Cr, Fe and Co too low in energy beside many of their compounds, so one that has been made can seem unstable, most of all where that element is among its competing phases.", "r²SCAN can give a metal moments that are too large, or that the real one lacks, and can choose the wrong order."], "caution": "The crystal's structure or ground state is in some doubt; see the notes after the results.", "values": {"mean_charges_e": {"Ti": 1.26, "Co": -0.62, "Sn": -0.64}, "mean_basin_volumes_Å3": {"Ti": 11.5, "Co": 15.0, "Sn": 23.3}}, "structure": {"cell": {"a": 6.384, "b": 4.248, "c": 7.348}, "sites": [["Ti", "4c", 0.0001, 0.25, 0.2499], ["Co", "4c", 0.1372, 0.25, 0.5721], ["Sn", "4c", 0.233, 0.25, 0.9121]], "relaxed_in": "r²SCAN", "starting_structure": "a guess, made by putting other elements into a known structure and scaling its cell"}, "ground_state": {"method": "r²SCAN", "program": "our DFT code", "energy_above_hull_meV_per_atom": 122, "magnetic_order": "antiferromagnetic"}, "notes_on_the_results": {"notes": ["The remaining notes are on the crystal's structure and ground state.", "The crystal's relaxation moved far from the starting structure.", "Another structure of this formula, one from the Materials Project in space group F-43m, lies 33 meV per atom below the crystal."]}, "run_times": {"this_property": ["Our DFT code, r²SCAN single point with Bader charges (12 atoms, 432 k-points, spin-polarised): 75 s on 16 vCPUs (AMD EPYC)."]}}